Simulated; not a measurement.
{"formula": "CdCr2PaO8", "space_group": "I-4m2", "property": "band gap", "method": {"name": "HSE06, without phonons or spin–orbit coupling, but for the values that name the coupling", "program": "dft", "known_error": "In our tests on 44 magnetic insulators of 3d metals, HSE06 missed the measured gap, mostly an edge of absorption, by 0.7 eV on average, and was usually too wide."}, "notes": ["The least direct gap is taken within one spin.", "HSE06 can hold up moments and open a false gap in a compound that is really a metal, as many with one d electron or a mixed valence are.", "That is with the moments along c, and is only an estimate, since a magnet's band edges may be other states in the two methods.", "Coordinates of k are in the reciprocal axes of the conventional cell.", "The remaining notes are on the crystal's structure and ground state.", "Few compounds of Pa have been made, so a missing competing phase is likelier than usual.", "r²SCAN+U can choose the wrong magnetic order, or give one to a crystal that really has none."], "values": {"band_gap_eV": 1.9, "gap_type": "indirect", "valence_top_at": "zone-boundary point k = (0.5, 0, 0.5)", "conduction_bottom_at": "zone-boundary point k = (0.5, 0.5, 0.5)", "least_direct_gap_eV": 1.94, "least_direct_gap_at": "zone-boundary point k = (0.5, 0.5, 0.5)", "band_gap_with_spin_orbit_eV": 1.89, "sizes_of_the_largest_moments_within_atomic_spheres_μB": {"Cr": 1.51}}, "structure": {"cell": {"a": 7.023, "c": 6.405}, "sites": [["Cd", "2a", 0, 0, 0], ["Cr", "2b", 0, 0, 0.5], ["Cr", "2c", 0, 0.5, 0.25], ["Pa", "2d", 0, 0.5, 0.75], ["O", "8i", 0.1979, 0, 0.3317], ["O", "8i", 0.318, 0, 0.9242]], "relaxed_in": "r²SCAN+U (U = 1 eV on Cr)", "starting_structure": "a calculated one from the Alexandria database"}, "ground_state": {"method": "r²SCAN+U", "program": "dft", "energy_above_hull_meV_per_atom": 126, "band_gap_eV": 0.22, "band_gap_with_spin_orbit_eV": 0.22, "magnetic_order": "ferromagnetic"}, "notes_on_the_results": {"notes": ["Both edges belong to the majority spin.", "The gap with spin–orbit coupling is HSE06's, less the 0.01 eV that the coupling takes from the gap in r²SCAN+U on this structure.", "The coupling changes the ground state's gap by at most a third, and on average narrows its direct gaps by under a third of the least one, so the bands are taken not to be inverted by it.", "The remaining notes are on the crystal's structure and ground state.", "The gap depends on the magnetic order: on the k-points of the final runs in r²SCAN+U, an order with opposed spins at +3.8 meV per Cr has a gap about 0.3 eV wider than the given order's."]}, "run_times": {"this_property": ["HSE06 single point with band energies, 2 runs (12 atoms, 45 k-points, spin-polarised): 11 min (bands at 3 k-points) and 15 min (bands at 4 k-points) on 16 vCPUs (Intel Xeon)."]}}